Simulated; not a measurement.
{"formula": "NaAsSe2", "space_group": "Pbca", "property": "relaxed structure and ground state", "method": {"name": "optB86b-vdW", "program": "VASP 6.6.1", "in_general": "The crystal is relaxed with density functional theory in VASP, a plane-wave PAW code, using optB86b-vdW, a nonlocal van der Waals functional, with spin. DFT starts from a learned potential's guess (PET-MAD or PET-OMat) where that lies near the starting structure, and from the starting structure too where the guess goes far. A few collinear magnetic orders are tried wherever a moment survives, and the relaxation keeps the starting symmetry unless such an order lowers it. All this is at 0 K, for perfectly ordered crystals, without zero-point energy, spin–orbit coupling or a Hubbard U. VASP gives the energies, forces and stresses, and our own optimiser moves the atoms and the cell, with the stress corrected for the finite cutoff."}, "values": {"volume_Å3_per_atom": 25.92, "density_g_per_cm3": 4.1, "formation_energy_eV_per_atom": -0.546, "band_gap_eV": 0.99, "least_direct_gap_eV": 1.04, "magnetic_order": "none"}, "structure": {"cell": {"a": 5.817, "b": 24.12, "c": 11.822}, "sites": [["Na", "8c", 0.2295, 0.2524, 0.1237], ["Na", "8c", 0.2405, 0.4973, 0.6246], ["As", "8c", 0.2123, 0.6078, 0.8544], ["As", "8c", 0.2557, 0.1429, 0.3543], ["Se", "8c", 0.1853, 0.1267, 0.1479], ["Se", "8c", 0.2292, 0.2396, 0.3733], ["Se", "8c", 0.2178, 0.1235, 0.6477], ["Se", "8c", 0.2405, 0.5112, 0.8742]], "relaxed_in": "optB86b-vdW", "starting_structure": "a measured one from the Crystallography Open Database", "before_relaxation": {"space_group": "Pbca", "cell": {"a": 5.83, "b": 24.27, "c": 11.82}, "sites": [["Na", "8c", 0.199, 0.2481, 0.1247], ["Na", "8c", 0.2401, 0.5007, 0.6266], ["As", "8c", 0.2122, 0.6122, 0.8565], ["As", "8c", 0.2252, 0.1385, 0.3559], ["Se", "8c", 0.1426, 0.1219, 0.1553], ["Se", "8c", 0.2031, 0.2331, 0.3734], ["Se", "8c", 0.2068, 0.1284, 0.6553], ["Se", "8c", 0.2405, 0.5182, 0.8761]]}}, "measured": ["Measured at an unlisted temperature: a = 5.830 Å, b = 24.270 Å and c = 11.820 Å (Eisenmann and Schäfer, Zeitschrift für anorganische und allgemeine Chemie 456, 87, 1979; COD 1527333). The relaxed volume is 0.8% smaller. In the measured cell, the relaxed fractional coordinates put every atom within 0.29 Å of its measured place."], "notes_on_the_results": {"notes": ["Relaxed NaAsSe₂: space group Pbca, 64 atoms in the primitive cell, 25.92 Å³ per atom, 4.10 g/cm³", "Neighbours: Na1 and Na2 have 6 Se at 2.92 to 3.06 Å [NaSe₆ octahedron, angles 78 to 103°]. As1 and As2 have 3 Se at 2.35 to 2.53 Å [AsSe₃ trigonal pyramid]. Se1 and Se3 have 2 As at 2.50 to 2.53 Å (98° apart) and 2 Na at 3.01 to 3.06 Å. Se2 and Se4 have 1 As at 2.35 Å and 4 Na at 2.92 to 2.97 Å.", "Formation energy: −0.546 eV per atom, from bcc Na (space group Im-3m), grey As (space group R-3m) and trigonal Se (space group P3_121).", "Magnetism: no moments survive from a start with parallel spins.", "Band gap (optB86b-vdW): 0.99 eV, indirect, from a point near k = (0.33, 0, 0) to Γ. The least direct gap is 1.04 eV, at Γ. Here k is in the reciprocal axes of the conventional cell."]}, "run_times": {"this_calculation": ["The learned potential PET-MAD, first guess at the structure, which DFT may not use (64 atoms): 12 s on 4 vCPUs (Intel Xeon).", "VASP, optB86b-vdW single point, 2 runs (64 atoms): 8.7 min (12 k-points) and 10 min (6 k-points, spin-polarised, light settings) on 32 vCPUs (AMD EPYC).", "The learned potential PET-OMat, finite-difference Hessian to precondition DFT's relaxation, 2 runs (64 atoms): 16 to 19 s each on 4 vCPUs (AMD EPYC).", "VASP, optB86b-vdW relaxation, 2 runs (64 atoms): 28 min (8 k-points, 5 steps) and 48 min (6 k-points, 9 steps) on 32 vCPUs (AMD EPYC).", "VASP, optB86b-vdW single point with band energies (64 atoms, 12 k-points, bands at 66 k-points): 61 min on 32 vCPUs (Intel Xeon).", "Together these used 83 vCPU-hours."]}}